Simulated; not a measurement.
{"formula": "Hf4WZn3", "space_group": "P4/mmm", "property": "Bader charges", "method": {"name": "r²SCAN, with Bader's analysis of the density", "program": "our DFT code", "known_error": "In our tests on over 100 crystals, our DFT code's and VASP's mean charges of an element differed by 0.01 e in the median, and by about 0.3 e at most, in perchlorates, where our DFT code's match a calculation with all the electrons."}, "notes": ["Sites are numbered by element in the order of the structure's list, and are given only where an element's atoms differ by 0.05 e or more.", "A Bader charge is not an oxidation state: in a salt it's usually smaller, and in an alloy it also counts how the atoms share the space.", "Our own script averages the atoms' charges, and gives any maximum of the density on a bond between two like atoms of a non-metal or metalloid to those atoms.", "Electrons between the atoms, as in an electride, count as an atom's unless the density has a maximum there.", "The values leave out spin–orbit coupling."], "structure": {"cell": {"a": 3.331, "c": 12.982}, "sites": [["Hf", "2g", 0, 0, 0.1216], ["Hf", "2g", 0, 0, 0.375], ["W", "1c", 0.5, 0.5, 0], ["Zn", "1d", 0.5, 0.5, 0.5], ["Zn", "2h", 0.5, 0.5, 0.251]], "relaxed_in": "r²SCAN", "starting_structure": "a calculated one from the Alexandria database"}, "values": {"mean_charges_e": {"Hf": 1.14, "W": -1.43, "Zn": -1.04}, "charges_of_unlike_sites_e": {"Hf1": 1.21, "Hf2": 1.07}, "mean_basin_volumes_Å3": {"Hf": 16.0, "W": 23.1, "Zn": 19.0}}, "ground_state": {"method": "r²SCAN", "program": "our DFT code", "energy_above_hull_meV_per_atom": 45, "magnetic_order": "none"}, "run_times": {"this_property": ["Our DFT code, r²SCAN single point with Bader charges (8 atoms, 676 k-points): 42 s on 4 vCPUs (Intel Xeon)."]}}